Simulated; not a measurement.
{"material": "amorphous SiO₂/largely crystalline HfO₂ with an oxide layer of 50% C and 50% Ta", "family": "dipole layers between amorphous silica and largely crystalline hafnia", "design": {"dopant": "Ta", "codopant": "C", "share": 50}, "added_cations_1e14_per_cm2": {"C": 3.63, "Ta": 3.63}, "method": "Learned potentials made this structure. NEP89 quenched the two films, and PET-MAD relaxed them, and then, with every mass set to 25 u, melted the middle of the stack at 5000 K, held it at 3200 K for 4.5 ps, cooled it to 1400 K in 9 ps and then to 100 K, and relaxed it. r²SCAN at 500 eV (PAW, Γ point, dipole correction) then relaxed it for up to 12 steps, towards 0.12 eV/Å. Atoms tagged 0 stayed where the potentials put them, and those tagged 2 moved as one body. The undoped stacks' and crystalline oxides' values were calculated beforehand in the DFT code, with the same PAW files. A threshold shift is the vacuum step of a blank, which is the same stack with a layer of HfO₂, less this stack's. In trials with C alone, no chain of bonds joined the silica to the hafnia in 12 of 16 cells. The shift of such a cell is that of two separate faces with the oxide between them, and not of a bonded gate stack. About half of the carbon was free CO₂.", "check_against_measurements": "This method missed its check: for six elements, differences between mean shifts were 0.32 V off, where 0.25 was allowed and predicting no change gives 0.44. That supports a large change's direction, and not its size. The other quantities are unchecked.", "limits": "There is no silicon channel, gate metal or fixed charge, and the layer was put at the interface by hand. The potentials have no explicit long-range electrostatics. PET-MAD's energies favour large dipoles more than r²SCAN's do, so it probably exaggerates differences between layers. The slab's free faces can set its gap. The melt's height is fixed by an assumed volume for each oxide, which the added thickness mostly repeats.", "note": "This is one small glass. Its step scatters from glass to glass by 0.6 to 1.2 V, depending on the layer, so only the mean of many is a prediction. A state's shares are as the DFT code divides it among the atoms, and another division would give other shares.", "zero_of_the_shifts": "The blank only adds HfO₂ to HfO₂, which should shift nothing, yet its vacuum step lies 0.26 ± 0.05 V from that of the stack with no layer, for an unknown cause. So the zero of these shifts is unsure by about that much, and those from the blank were mostly more negative than the measured ones.", "threshold_shift_of_all_cells_V": {"mean": -0.28, "standard_error": 0.088, "cells": 122, "mean_from_the_stack_with_no_layer": -0.017}, "r2SCAN": {"vacuum_step_hafnia_less_silica_eV": -0.849, "slab_gap_eV": 4.058, "highest_filled_state_shares": {"O": 0.96, "Si": 0.0, "Hf": 0.04, "Ta": 0.0, "C": 0.0}, "lowest_empty_state_shares": {"O": 0.35, "Si": 0.0, "Hf": 0.13, "Ta": 0.49, "C": 0.03}, "threshold_shift_V": -0.242, "largest_force_left_eV_per_angstrom": 0.929, "dopants": {"C": {"effective_coordination_number": 2.25, "oxygen_bond_angstrom": 1.191, "share_of_its_oxygens_on_Si": 0.0, "share_of_its_oxygens_on_Hf": 0.11}, "Ta": {"effective_coordination_number": 4.76, "oxygen_bond_angstrom": 1.928, "share_of_its_oxygens_on_Si": 0.22, "share_of_its_oxygens_on_Hf": 0.61}}, "Si_O_Si_bridges": 45, "oxygens_on_one_Si": 5, "O_O_bonds": 0}, "structure_from_the_learned_potentials": {"cell_angstrom": [10.5, 10.5, 30.0], "elements": "O O O Si O O Si Si O O O O O O Si O O Si Si O O O Si O O Si Si Si Si O O O Si Si O O O O O O O O O Si O Si O O O O O O Si Si Si O Si O Si O Si O O Si O Si Si O O O O O O O Hf Hf O O O Hf O O O Hf O Hf Hf O O O O Hf O Hf O O Hf O Hf O Hf O O Hf O Hf O O O O O O Hf O O O O Hf Hf Hf O O O O O Hf O Hf O O O Hf Hf Hf O O Hf O Hf O O O O O O O Ta O C O C O O C Ta O O O O C O O O O O O O Ta Ta O", "tags": "01010100010011000111100111110000001010000111001100110011100000001111001121211112211112222111111121111222212212222111221122211112121121122122112111111111111111111111111111", "positions_angstrom": [[1.491, 1.993, 8.728], [2.379, 4.096, 10.355], [9.067, 2.102, 5.222], [4.735, 9.667, 12.802], [9.126, 8.83, 7.38], [2.04, 7.111, 14.53], [10.117, 4.784, 8.104], [3.852, 3.66, 6.391], [1.049, 8.034, 7.447], [3.473, 8.652, 13.034], [8.272, 7.332, 5.38], [5.706, 0.946, 7.949], [7.459, 2.146, 9.631], [0.243, 10.189, 8.771], [5.2, 6.271, 7.006], [8.322, 10.027, 5.185], [3.523, 3.583, 7.951], [0.705, 0.914, 9.67], [2.025, 3.862, 11.949], [0.462, 4.221, 12.104], [8.75, 8.849, 11.622], [2.605, 4.09, 5.479], [10.39, 8.672, 8.383], [1.752, 0.335, 10.778], [0.828, 7.953, 12.181], [8.474, 2.07, 10.9], [7.487, 9.859, 11.35], [9.693, 4.715, 11.252], [1.323, 4.971, 5.854], [8.034, 4.657, 5.576], [4.728, 7.453, 6.0], [4.507, 6.543, 8.453], [7.152, 0.854, 8.7], [3.943, 8.838, 6.296], [3.624, 8.161, 10.532], [4.949, 4.838, 6.302], [10.059, 4.713, 9.68], [9.481, 3.463, 7.4], [6.614, 1.457, 5.504], [8.233, 0.871, 7.481], [0.058, 4.29, 5.114], [7.237, 10.057, 9.718], [2.394, 2.324, 12.281], [3.862, 7.873, 9.073], [1.112, 4.947, 7.482], [1.286, 8.006, 5.834], [9.962, 1.642, 10.405], [3.723, 1.943, 10.013], [4.82, 10.1, 5.869], [6.773, 6.34, 7.267], [8.547, 3.578, 11.53], [10.236, 7.807, 9.737], [9.26, 3.594, 5.783], [5.319, 1.043, 6.359], [2.755, 2.963, 9.207], [5.151, 10.28, 14.255], [3.026, 1.209, 11.283], [9.29, 6.03, 7.465], [9.034, 8.709, 5.755], [0.013, 8.662, 5.106], [8.076, 6.075, 6.383], [2.578, 8.879, 5.446], [1.52, 6.485, 5.357], [8.101, 0.973, 5.858], [6.156, 9.252, 12.085], [1.909, 8.308, 13.364], [9.924, 7.751, 11.342], [1.247, 9.411, 14.345], [3.565, 8.89, 7.875], [4.25, 2.17, 5.963], [4.196, 0.42, 11.973], [7.904, 0.874, 11.867], [6.919, 5.382, 24.188], [2.76, 2.386, 18.519], [4.206, 5.62, 24.287], [4.084, 9.179, 20.209], [2.982, 4.954, 18.764], [0.158, 10.455, 20.462], [8.822, 0.183, 15.395], [4.323, 1.717, 24.327], [8.23, 0.268, 24.329], [4.15, 2.094, 16.046], [7.639, 4.048, 21.174], [9.415, 8.855, 20.524], [0.047, 5.221, 14.774], [6.988, 7.31, 23.501], [1.424, 3.576, 22.718], [5.285, 7.332, 24.72], [0.004, 3.5, 24.307], [10.053, 3.583, 20.375], [5.624, 5.036, 17.976], [1.236, 3.71, 19.159], [2.425, 3.604, 20.874], [1.696, 0.418, 18.964], [8.296, 1.31, 21.964], [2.71, 4.679, 13.185], [9.581, 9.09, 24.123], [5.345, 2.439, 18.485], [4.02, 5.429, 20.527], [5.13, 3.576, 20.762], [9.39, 1.635, 20.24], [8.047, 8.068, 24.894], [8.334, 6.192, 22.356], [9.197, 5.119, 23.881], [5.714, 1.966, 22.894], [4.032, 1.982, 20.106], [2.737, 2.126, 23.245], [4.917, 5.407, 22.472], [2.096, 9.005, 19.613], [2.352, 5.032, 23.724], [3.001, 0.009, 24.487], [8.506, 9.023, 22.412], [6.408, 3.888, 22.739], [0.13, 7.288, 20.913], [3.33, 9.305, 22.155], [3.92, 0.143, 18.77], [10.28, 6.779, 24.367], [4.196, 8.946, 23.957], [4.057, 3.821, 17.283], [6.511, 0.415, 18.881], [4.654, 3.667, 24.802], [5.514, 0.027, 24.447], [8.042, 3.307, 23.786], [5.518, 0.466, 20.694], [0.369, 5.53, 19.051], [9.279, 5.533, 20.546], [8.241, 10.262, 19.599], [9.408, 1.811, 23.664], [0.303, 1.898, 18.739], [0.229, 0.362, 24.274], [2.399, 6.312, 21.291], [6.707, 3.851, 19.337], [6.85, 0.127, 22.821], [1.734, 7.044, 19.298], [2.577, 0.843, 20.88], [2.9, 7.36, 24.183], [1.71, 0.23, 22.754], [6.187, 0.093, 16.928], [1.316, 6.837, 22.975], [5.821, 8.781, 22.554], [0.343, 1.841, 22.188], [0.073, 5.121, 22.333], [0.858, 8.806, 23.09], [8.294, 4.912, 15.206], [7.775, 2.13, 19.058], [3.86, 7.263, 19.563], [1.477, 8.768, 16.196], [0.973, 10.186, 17.233], [9.418, 5.062, 15.007], [9.887, 2.228, 15.639], [5.861, 3.751, 12.955], [5.973, 8.707, 19.068], [8.11, 7.633, 17.405], [9.362, 7.944, 17.399], [6.74, 6.929, 18.844], [6.157, 3.026, 13.809], [9.993, 8.016, 16.284], [8.075, 5.266, 18.838], [2.067, 4.162, 16.363], [9.361, 1.199, 15.517], [5.555, 4.464, 12.094], [9.338, 6.247, 11.668], [10.005, 8.199, 18.49], [4.272, 5.159, 15.58], [1.952, 7.301, 17.266], [3.308, 9.514, 16.208], [5.971, 6.029, 20.281], [2.581, 5.281, 14.987], [4.629, 0.314, 15.977], [8.086, 7.384, 20.075]]}, "structure_after_r2SCAN": {"cell_angstrom": [10.5, 10.5, 30.0], "elements": "O O O Si O O Si Si O O O O O O Si O O Si Si O O O Si O O Si Si Si Si O O O Si Si O O O O O O O O O Si O Si O O O O O O Si Si Si O Si O Si O Si O O Si O Si Si O O O O O O O Hf Hf O O O Hf O O O Hf O Hf Hf O O O O Hf O Hf O O Hf O Hf O Hf O O Hf O Hf O O O O O O Hf O O O O Hf Hf Hf O O O O O Hf O Hf O O O Hf Hf Hf O O Hf O Hf O O O O O O O Ta O C O C O O C Ta O O O O C O O O O O O O Ta Ta O", "tags": "01010100010011000111100111110000001010000111001100110011100000001111001121211112211112222111111121111222212212222111221122211112121121122122112111111111111111111111111111", "positions_angstrom": [[1.491, 1.993, 8.728], [2.402, 4.069, 10.396], [9.067, 2.102, 5.222], [4.876, 9.563, 12.651], [9.126, 8.83, 7.38], [2.126, 7.127, 14.136], [10.117, 4.784, 8.104], [3.852, 3.66, 6.391], [1.049, 8.034, 7.447], [3.751, 8.386, 12.567], [8.272, 7.332, 5.38], [5.706, 0.946, 7.949], [7.425, 2.144, 9.636], [0.27, 10.158, 8.836], [5.2, 6.271, 7.006], [8.322, 10.027, 5.185], [3.523, 3.583, 7.951], [0.721, 0.925, 9.695], [2.047, 3.851, 12.015], [0.441, 4.035, 12.06], [8.817, 8.818, 11.56], [2.605, 4.09, 5.479], [10.39, 8.672, 8.383], [1.77, 0.408, 10.825], [0.831, 8.011, 12.025], [8.464, 2.062, 10.886], [7.584, 9.825, 11.262], [9.712, 4.651, 11.25], [1.323, 4.971, 5.854], [8.034, 4.657, 5.576], [4.728, 7.453, 6.0], [4.507, 6.543, 8.453], [7.152, 0.854, 8.7], [3.943, 8.838, 6.296], [2.789, 7.763, 10.269], [4.949, 4.838, 6.302], [10.057, 4.681, 9.673], [9.481, 3.463, 7.4], [6.614, 1.457, 5.504], [8.233, 0.871, 7.481], [0.058, 4.29, 5.114], [7.34, 10.037, 9.642], [2.561, 2.348, 12.332], [3.538, 7.712, 8.955], [1.112, 4.947, 7.482], [1.286, 8.006, 5.834], [9.944, 1.645, 10.371], [3.752, 1.93, 9.996], [4.82, 10.1, 5.869], [6.773, 6.34, 7.267], [8.512, 3.566, 11.514], [10.159, 7.715, 9.647], [9.26, 3.594, 5.783], [5.319, 1.043, 6.359], [2.765, 2.961, 9.226], [5.302, 10.045, 14.122], [3.099, 1.222, 11.305], [9.29, 6.03, 7.465], [9.034, 8.709, 5.755], [0.013, 8.662, 5.106], [8.076, 6.075, 6.383], [2.578, 8.879, 5.446], [1.52, 6.485, 5.357], [8.101, 0.973, 5.858], [6.244, 9.162, 11.868], [2.158, 8.25, 12.932], [9.947, 7.693, 11.258], [1.868, 9.538, 13.932], [3.565, 8.89, 7.875], [4.25, 2.17, 5.963], [4.254, 0.352, 11.915], [7.933, 0.833, 11.83], [7.463, 5.337, 23.64], [3.275, 2.254, 18.082], [4.751, 5.574, 23.74], [4.544, 9.159, 19.643], [3.558, 4.847, 18.276], [0.726, 10.436, 19.928], [9.371, 0.123, 14.778], [4.868, 1.672, 23.78], [8.775, 0.223, 23.782], [4.476, 1.83, 15.694], [8.17, 4.048, 20.612], [10.002, 8.854, 20.021], [0.081, 5.297, 14.805], [7.532, 7.265, 22.954], [1.969, 3.53, 22.171], [5.829, 7.287, 24.173], [0.549, 3.455, 23.76], [10.577, 3.532, 19.778], [6.142, 4.653, 17.25], [1.716, 3.663, 18.465], [2.967, 3.506, 20.336], [2.174, 0.384, 18.357], [8.83, 1.279, 21.422], [2.543, 4.726, 13.266], [10.125, 9.045, 23.575], [5.853, 2.244, 18.089], [4.513, 5.347, 20.022], [5.681, 3.531, 20.272], [9.923, 1.612, 19.697], [8.591, 8.023, 24.347], [8.878, 6.148, 21.809], [9.741, 5.074, 23.334], [6.258, 1.921, 22.347], [4.545, 1.973, 19.677], [3.282, 2.081, 22.698], [5.461, 5.362, 21.925], [2.583, 8.932, 18.918], [2.897, 4.987, 23.177], [3.546, -0.036, 23.939], [9.05, 8.978, 21.865], [6.953, 3.843, 22.192], [0.669, 7.256, 20.369], [3.842, 9.2, 21.612], [4.451, -0.023, 17.965], [10.824, 6.734, 23.82], [4.74, 8.901, 23.41], [4.524, 3.607, 16.789], [7.063, 0.399, 18.38], [5.198, 3.622, 24.254], [6.059, -0.018, 23.9], [8.586, 3.262, 23.238], [5.966, 0.381, 20.136], [0.871, 5.495, 18.549], [9.804, 5.455, 20.014], [8.785, 10.22, 19.111], [9.952, 1.766, 23.117], [0.777, 1.831, 18.145], [0.773, 0.317, 23.727], [2.866, 6.214, 20.738], [7.206, 3.815, 18.755], [7.395, 0.082, 22.274], [2.236, 6.97, 18.798], [3.189, 0.631, 20.27], [3.444, 7.315, 23.636], [2.254, 0.185, 22.206], [6.767, 0.042, 16.443], [1.861, 6.792, 22.428], [6.366, 8.736, 22.007], [0.89, 1.799, 21.636], [0.598, 5.056, 21.773], [1.403, 8.761, 22.543], [8.296, 4.994, 15.068], [8.316, 2.1, 18.528], [4.334, 7.225, 19.117], [2.03, 8.669, 15.656], [1.565, 10.197, 16.61], [9.434, 5.143, 14.949], [10.219, 2.284, 14.827], [5.872, 3.872, 12.958], [6.463, 8.673, 18.582], [8.632, 7.7, 16.903], [9.891, 7.99, 16.878], [7.375, 6.989, 18.355], [6.301, 3.166, 13.774], [10.487, 8.063, 15.769], [8.595, 5.272, 18.275], [2.099, 4.013, 16.331], [9.801, 1.199, 14.804], [5.448, 4.566, 12.13], [9.414, 6.194, 11.674], [10.547, 8.198, 17.975], [4.294, 5.048, 15.313], [2.302, 6.865, 16.583], [3.872, 8.943, 15.931], [6.426, 5.868, 19.514], [2.526, 5.382, 15.114], [4.984, 0.069, 15.933], [8.602, 7.394, 19.628]]}, "run_times": ["melt and quench of 2 cells with the learned potential PET-MAD, 64 runs (170 atoms): 2,721 to 7,234 s each on 4 vCPUs (AMD EPYC, Intel Xeon).", "r²SCAN relaxation, 125 runs (170 atoms): 143 to 1,451 s each on 16 vCPUs (AMD EPYC, Intel Xeon).", "HSE06 single point, 4 runs (170 atoms): 526 to 774 s each on 16 vCPUs (AMD EPYC, Intel Xeon)."]}